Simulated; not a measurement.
{"material": "amorphous Hf₇₁Ta₁₂Al₁₀Zr₇ oxide", "nominal_atomic_percent": {"Al": 3.32, "Hf": 23.59, "O": 66.78, "Ta": 3.99, "Zr": 2.33}, "how_its_cells_were_made": "The learned potential PET-MAD-S 1.6 cooled 6 melts of about 100 atoms (starting temperature 4200 to 4500 K) at 93 to 98 K/ps, with its pressure corrected to DFT's, to 45% of their starting temperature, and then to 300 K in a few ps. VASP, in r²SCAN+rVV10 without spin, then relaxed each glass's atoms and volume at 0 K. Springs kept the hot anions from pairing. So fast a quench leaves more disorder than a real glass has, and the composition may really crystallise or unmix.", "cell": "Number 5 of 6. One cell's values scatter about the glass's.", "atoms_in_the_cell": {"Al": 2, "Hf": 24, "O": 67, "Ta": 4, "Zr": 3}, "structure": {"method": "A learned potential's quench, last relaxed in r²SCAN+rVV10 by our DFT code.", "cubic_cell_side_angstrom": 10.854, "positions_angstrom": {"Al": [[1.0, 7.01, 10.34], [9.0, 0.38, 9.73]], "Hf": [[8.71, 9.51, 3.86], [2.38, 4.68, 3.58], [10.74, 0.85, 6.77], [7.22, 2.1, 4.73], [8.46, 7.16, 1.28], [6.9, 8.49, 8.98], [8.11, 5.25, 4.05], [10.48, 4.83, 1.34], [8.77, 3.29, 7.44], [7.43, 5.04, 9.73], [5.17, 4.49, 5.47], [3.96, 8.37, 10.59], [5.93, 10.72, 6.53], [1.3, 3.86, 9.1], [1.0, 10.58, 3.83], [2.49, 10.21, 7.85], [3.2, 1.76, 5.67], [5.87, 2.55, 8.11], [5.64, 0.39, 10.6], [3.9, 5.8, 8.5], [0.5, 5.39, 6.3], [0.78, 1.65, 0.99], [9.96, 8.37, 7.69], [10.51, 2.85, 4.21]], "O": [[6.37, 3.85, 3.89], [1.28, 2.15, 10.03], [3.66, 3.33, 4.42], [3.39, 10.01, 9.53], [1.07, 1.43, 5.01], [2.19, 8.53, 3.75], [6.98, 6.27, 2.49], [2.82, 2.13, 1.37], [0.43, 10.0, 7.75], [10.06, 0.43, 0.33], [8.37, 7.63, 4.46], [1.84, 1.29, 7.33], [5.1, 7.26, 9.26], [5.91, 9.29, 10.53], [5.62, 4.65, 8.67], [4.97, 8.35, 4.8], [0.7, 5.18, 10.48], [8.61, 9.67, 9.02], [4.27, 5.85, 3.91], [1.14, 3.9, 5.03], [5.81, 4.64, 0.64], [9.34, 2.03, 5.68], [3.58, 4.6, 1.87], [7.58, 7.08, 10.3], [1.99, 5.23, 7.69], [8.68, 5.08, 0.47], [2.67, 7.02, 9.65], [10.8, 7.52, 9.11], [7.88, 0.65, 3.36], [10.68, 7.21, 6.31], [1.33, 6.05, 2.39], [8.69, 3.19, 3.24], [9.53, 4.61, 5.37], [10.52, 7.22, 0.87], [10.49, 1.12, 2.89], [6.65, 5.91, 5.31], [5.8, 8.87, 7.31], [0.85, 3.51, 2.51], [2.69, 8.57, 6.66], [6.0, 0.38, 8.58], [7.56, 3.01, 9.11], [3.21, 4.26, 9.76], [6.9, 3.65, 6.38], [1.76, 0.01, 1.93], [8.18, 8.96, 2.01], [3.93, 0.14, 6.68], [1.98, 6.16, 4.99], [1.95, 8.29, 0.69], [4.26, 6.19, 6.49], [10.82, 3.63, 7.56], [4.54, 7.27, 1.38], [10.29, 10.26, 5.25], [7.6, 0.85, 0.02], [8.69, 5.11, 8.26], [4.2, 10.13, 1.17], [7.32, 9.83, 5.34], [4.75, 2.07, 9.77], [5.23, 1.62, 1.5], [3.09, 0.35, 4.05], [8.04, 7.65, 7.44], [4.3, 3.07, 6.86], [9.94, 2.89, 0.86], [5.43, 1.26, 4.91], [9.52, 5.91, 2.76], [10.63, 9.12, 2.95], [7.19, 1.41, 6.76], [9.55, 1.38, 8.34]], "Ta": [[3.36, 7.56, 5.27], [1.08, 7.89, 2.27], [3.67, 0.66, 2.25], [5.17, 5.77, 2.14]], "Zr": [[8.71, 1.46, 1.68], [6.81, 7.82, 5.79], [4.24, 3.34, 0.39]]}}, "density": {"method": "The volume that VASP's r²SCAN+rVV10 gave after the learned potential's quench.", "known_error": "It was 4% from the measured density (root mean square) in 45 oxide glasses and dense films.", "g_per_cm3": 8.32}, "thermal_conductivity": {"method": "Calculated by the harmonic theory of Allen and Feldman, in r²SCAN+rVV10 without spin, by our plane-wave PAW DFT code. That relaxed the cell's atoms again at its volume, to 0.003 eV/Å, and found its force constants by perturbation theory, at 500 eV and Γ. They were interpolated to 4×4×4 wavevectors, with the long-ranged forces of the Born charges. A mode's diffusivity sums its couplings to the others by the heat flux, and we gave that sum's delta function a Gaussian's standard deviation of 1.1 meV, which is four spacings of the lower half of the modes. The modes have Bose–Einstein statistics, and the structure is frozen at every temperature. Anharmonicity, the long free paths of sound waves, any electrons' heat and a film's interfaces are left out.", "known_error": "It usually reads low, and it failed its check on films. For about 55 bulk oxide glasses at room temperature, it gave a median 0.8 of the measured value, and 0.65 to 1.1 for eight in ten. About a quarter of those were measured as diffusivities, which we multiplied by our own heat capacities. For 19 oxide and nitride films the median was 0.8 too, but that range was 0.5 to 1.6, and it predicted the changes between one laboratory's films no better than assuming none. In–Zn and In–Ga–Zn oxides read 0.45 to 0.75, and no oxide of Hf or Zr could be checked. Other temperatures are nearly unchecked, and the cold values can be much lower still, as Si₃N₄'s was at 100 K.", "at_300_k_w_per_m_k": 0.744, "along_x_y_and_z_at_300_k_w_per_m_k": [0.785, 0.72, 0.729], "by_temperature_w_per_m_k": {"100 K": 0.366, "150 K": 0.501, "200 K": 0.607, "250 K": 0.686, "300 K": 0.744, "400 K": 0.819, "500 K": 0.862, "600 K": 0.887}}, "dielectric_response": {"method": "Perturbation theory in r²SCAN+rVV10 by our DFT code, on a shifted 2×2×2 mesh, with the ions' part from the harmonic modes at Γ. One soft mode can dominate that part in a cell.", "known_error": "These weren't themselves checked against measurements. In 356 oxide cells both constants were a median 2% above those of a method in VASP, whose static constant erred by about 25% against measured oxides. That one was 1.6 to 1.8 times too high for five of nine films with much La or Zr, and only 0.4 to 0.6 of the four highest measured constants, those of Nb₂O₅, SrTa₂O₆, LaLuO₃ and a bismuth borate.", "electronic_dielectric_constant": 4.18, "static_dielectric_constant": 16.0, "mean_born_charges_e": {"Al": 3.18, "Hf": 4.93, "O": -2.41, "Ta": 5.5, "Zr": 5.01}}, "run_times": ["r²SCAN+rVV10 relaxation, perturbation theory with a field and Allen–Feldman sums in our DFT code (100 atoms): 776 s on 16 vCPUs (AMD EPYC)."]}